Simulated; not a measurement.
{"series": "Core levels of the products of the adsorption of ammonia and the methylamines on amorphous SiO₂ with 4.1 OH per nm²", "what_changes": "the number of methyl groups", "about": "These values are gathered from the members' own records, and the series may have further members that aren't given here. A pair of members is compared in the methods that have both. The methods disagree on it if two put it in opposite orders, each by more than any stated margin, and it's otherwise too close to tell if one is within that margin. Signs are counted likewise. A percentage is null where the mean size is within the margin. Agreement between methods doesn't show that they're right.", "quantities": [{"quantity": "N 1s binding energy from the clean face's vacuum level, in eV", "methods_and_checks": ["Plane-wave PAW DFT in VASP 6.6.1, as the difference of total energies with and without a core hole, corrected on a surface for the hole's periodic images. Each functional takes the same structure, which r²SCAN+rVV10 in our DFT code relaxed, mostly from a learned potential's proposal. Each element's binding energies are tied to one measured line, so the functionals' agreement on their size shows little, and it's their changes between members that test them. The runs have a frozen core, and on our test molecules r²SCAN's 2p shifts of Al, Si, P and S were on average 6 to 7% larger than all-electron PySCF's, by up to 0.6 eV, and some metals' were off by as large a share or more. A small shift whose initial- and final-state parts nearly cancel can be off by a larger one. A member with unlike atoms of an element gives the sort that its note names. Unless the quantity names an element, that atom can be of another element from one member to the next, as the one that binds comes first. Outside metals each face has its own zero, its vacuum level, so a change of binding energy between faces includes that of their potentials, and spectra wouldn't show it as it stands. Members can differ in their site and coverage, and their own records have the known errors."], "members": [{"member": "HNMe2", "note": "1s of N in C2H8N (which has no bond to the surface), bonded to 2 H and 2 C; its sort is unchecked against measurements", "r²SCAN": 406.92, "HSE06": 407.0, "PBEsol": 406.95}, {"member": "NMe3", "note": "1s of N in C3H10N (which has no bond to the surface), bonded to H and 3 C; its sort is unchecked against measurements", "r²SCAN": 407.42, "HSE06": 407.51, "PBEsol": 407.48}], "agreement": {"margin": 0.1, "all methods": {"on_each_member's_sign": {"agree": 2, "disagree": 0}, "on_each_pair's_order": {"agree": 1, "disagree": 0}}, "HSE06 against r²SCAN": {"on_each_member's_sign": {"agree": 2, "disagree": 0}, "on_each_pair's_order": {"agree": 1, "disagree": 0}, "mean_difference": 0.085, "mean_absolute_difference_as_percent_of_the_mean_size": 0.0, "mean_absolute_difference_in_changes_between_members_as_percent_of_their_mean_size": 2.0}, "PBEsol against r²SCAN": {"on_each_member's_sign": {"agree": 2, "disagree": 0}, "on_each_pair's_order": {"agree": 1, "disagree": 0}, "mean_difference": 0.045, "mean_absolute_difference_as_percent_of_the_mean_size": 0.0, "mean_absolute_difference_in_changes_between_members_as_percent_of_their_mean_size": 6.0}}}, {"quantity": "shift of the named atom's line from the free molecule's, in eV", "methods_and_checks": ["Plane-wave PAW DFT in VASP 6.6.1, as the difference of total energies with and without a core hole, corrected on a surface for the hole's periodic images. Each functional takes the same structure, which r²SCAN+rVV10 in our DFT code relaxed, mostly from a learned potential's proposal. Each element's binding energies are tied to one measured line, so the functionals' agreement on their size shows little, and it's their changes between members that test them. The runs have a frozen core, and on our test molecules r²SCAN's 2p shifts of Al, Si, P and S were on average 6 to 7% larger than all-electron PySCF's, by up to 0.6 eV, and some metals' were off by as large a share or more. A small shift whose initial- and final-state parts nearly cancel can be off by a larger one. A member with unlike atoms of an element gives the sort that its note names. Unless the quantity names an element, that atom can be of another element from one member to the next, as the one that binds comes first. Outside metals each face has its own zero, its vacuum level, so a change of binding energy between faces includes that of their potentials, and spectra wouldn't show it as it stands. Members can differ in their site and coverage, and their own records have the known errors."], "members": [{"member": "HNMe2", "note": "1s of N in C2H8N (which has no bond to the surface), bonded to 2 H and 2 C; counted from free HNMe2's N bonded to H and 2 C; its sort is unchecked against measurements", "r²SCAN": 2.06, "HSE06": 2.12, "PBEsol": 1.98}, {"member": "NMe3", "note": "1s of N in C3H10N (which has no bond to the surface), bonded to H and 3 C; counted from free NMe3's N bonded to 3 C; its sort is unchecked against measurements", "r²SCAN": 2.67, "HSE06": 2.73, "PBEsol": 2.57}], "agreement": {"margin": 0.1, "all methods": {"on_each_member's_sign": {"agree": 2, "disagree": 0}, "on_each_pair's_order": {"agree": 1, "disagree": 0}}, "HSE06 against r²SCAN": {"on_each_member's_sign": {"agree": 2, "disagree": 0}, "on_each_pair's_order": {"agree": 1, "disagree": 0}, "mean_difference": 0.06, "mean_absolute_difference_as_percent_of_the_mean_size": 2.5, "mean_absolute_difference_in_changes_between_members_as_percent_of_their_mean_size": 0.0}, "PBEsol against r²SCAN": {"on_each_member's_sign": {"agree": 2, "disagree": 0}, "on_each_pair's_order": {"agree": 1, "disagree": 0}, "mean_difference": -0.09, "mean_absolute_difference_as_percent_of_the_mean_size": 3.8, "mean_absolute_difference_in_changes_between_members_as_percent_of_their_mean_size": 3.3}}}, {"quantity": "C 1s binding energy from the clean face's vacuum level, in eV", "methods_and_checks": ["Plane-wave PAW DFT in VASP 6.6.1, as the difference of total energies with and without a core hole, corrected on a surface for the hole's periodic images. Each functional takes the same structure, which r²SCAN+rVV10 in our DFT code relaxed, mostly from a learned potential's proposal. Each element's binding energies are tied to one measured line, so the functionals' agreement on their size shows little, and it's their changes between members that test them. The runs have a frozen core, and on our test molecules r²SCAN's 2p shifts of Al, Si, P and S were on average 6 to 7% larger than all-electron PySCF's, by up to 0.6 eV, and some metals' were off by as large a share or more. A small shift whose initial- and final-state parts nearly cancel can be off by a larger one. A member with unlike atoms of an element gives the sort that its note names. Unless the quantity names an element, that atom can be of another element from one member to the next, as the one that binds comes first. Outside metals each face has its own zero, its vacuum level, so a change of binding energy between faces includes that of their potentials, and spectra wouldn't show it as it stands. Members can differ in their site and coverage, and their own records have the known errors."], "members": [{"member": "HNMe2", "note": "1s of C in C2H8N (which has no bond to the surface), bonded to 3 H and N; its sort is unchecked against measurements", "r²SCAN": 292.2, "HSE06": 292.25, "PBEsol": 292.13}, {"member": "NMe3", "note": "1s of C in C3H10N (which has no bond to the surface), bonded to 3 H and N; its sort is unchecked against measurements", "r²SCAN": 292.22, "HSE06": 292.26, "PBEsol": 292.15}], "agreement": {"margin": 0.1, "all methods": {"on_each_member's_sign": {"agree": 2, "disagree": 0}, "on_each_pair's_order": {"agree": 0, "disagree": 0, "too_close_to_tell": 1}}, "HSE06 against r²SCAN": {"on_each_member's_sign": {"agree": 2, "disagree": 0}, "on_each_pair's_order": {"agree": 0, "disagree": 0, "too_close_to_tell": 1}, "mean_difference": 0.045, "mean_absolute_difference_as_percent_of_the_mean_size": 0.0, "mean_absolute_difference_in_changes_between_members_as_percent_of_their_mean_size": null}, "PBEsol against r²SCAN": {"on_each_member's_sign": {"agree": 2, "disagree": 0}, "on_each_pair's_order": {"agree": 0, "disagree": 0, "too_close_to_tell": 1}, "mean_difference": -0.07, "mean_absolute_difference_as_percent_of_the_mean_size": 0.0, "mean_absolute_difference_in_changes_between_members_as_percent_of_their_mean_size": null}}}, {"quantity": "shift from the substrate's own line, of a surface atom that the species has changed, in eV", "methods_and_checks": ["Plane-wave PAW DFT in VASP 6.6.1, as the difference of total energies with and without a core hole, corrected on a surface for the hole's periodic images. Each functional takes the same structure, which r²SCAN+rVV10 in our DFT code relaxed, mostly from a learned potential's proposal. Each element's binding energies are tied to one measured line, so the functionals' agreement on their size shows little, and it's their changes between members that test them. The runs have a frozen core, and on our test molecules r²SCAN's 2p shifts of Al, Si, P and S were on average 6 to 7% larger than all-electron PySCF's, by up to 0.6 eV, and some metals' were off by as large a share or more. A small shift whose initial- and final-state parts nearly cancel can be off by a larger one. A member with unlike atoms of an element gives the sort that its note names. Unless the quantity names an element, that atom can be of another element from one member to the next, as the one that binds comes first. Outside metals each face has its own zero, its vacuum level, so a change of binding energy between faces includes that of their potentials, and spectra wouldn't show it as it stands. Members can differ in their site and coverage, and their own records have the known errors."], "members": [{"member": "HNMe2", "note": "1s of surface O bonded to Si; its sort is unchecked against measurements", "r²SCAN": -2.08, "HSE06": -2.1, "PBEsol": -1.93}, {"member": "NMe3", "note": "1s of surface O bonded to Si; its sort is unchecked against measurements", "r²SCAN": -2.23, "HSE06": -2.24, "PBEsol": -2.04}], "agreement": {"margin": 0.1, "all methods": {"on_each_member's_sign": {"agree": 2, "disagree": 0}, "on_each_pair's_order": {"agree": 1, "disagree": 0}}, "HSE06 against r²SCAN": {"on_each_member's_sign": {"agree": 2, "disagree": 0}, "on_each_pair's_order": {"agree": 1, "disagree": 0}, "mean_difference": -0.015, "mean_absolute_difference_as_percent_of_the_mean_size": 0.7, "mean_absolute_difference_in_changes_between_members_as_percent_of_their_mean_size": 6.7}, "PBEsol against r²SCAN": {"on_each_member's_sign": {"agree": 2, "disagree": 0}, "on_each_pair's_order": {"agree": 1, "disagree": 0}, "mean_difference": 0.17, "mean_absolute_difference_as_percent_of_the_mean_size": 7.9, "mean_absolute_difference_in_changes_between_members_as_percent_of_their_mean_size": 26.7}}}]}